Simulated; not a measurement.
{"formula": "Mg8Pt2Ge", "space_group": "Immm", "property": "Bader charges", "method": {"name": "r²SCAN, with Bader's analysis of the density", "program": "our DFT code", "known_error": "In our tests on over 100 crystals, our DFT code's and VASP's mean charges of an element differed by 0.01 e in the median, and by about 0.3 e at most, in perchlorates, where our DFT code's match a calculation with all the electrons."}, "notes": ["Sites are numbered by element in the order of the structure's list, and are given only where an element's atoms differ by 0.05 e or more.", "A Bader charge is not an oxidation state: in a salt it's usually smaller, and in an alloy it also counts how the atoms share the space.", "Our own script averages the atoms' charges, and gives any maximum of the density on a bond between two like atoms of a non-metal or metalloid to those atoms.", "Electrons between the atoms, as in an electride, count as an atom's unless the density has a maximum there.", "The values leave out spin–orbit coupling."], "values": {"mean_charges_e": {"Mg": 1.5, "Pt": -4.45, "Ge": -3.07}, "charges_of_unlike_sites_e": {"Mg1": 1.48, "Mg2": 1.45, "Mg3": 1.53}, "mean_basin_volumes_Å3": {"Mg": 6.9, "Pt": 52.0, "Ge": 45.5}}, "structure": {"cell": {"a": 4.487, "b": 6.63, "c": 13.753}, "sites": [["Mg", "4g", 0, 0.2904, 0], ["Mg", "4i", 0, 0, 0.1704], ["Mg", "8l", 0, 0.2277, 0.3425], ["Pt", "4j", 0.5, 0, 0.3209], ["Ge", "2b", 0, 0.5, 0.5]], "relaxed_in": "r²SCAN", "starting_structure": "a calculated one from the Alexandria database"}, "ground_state": {"method": "r²SCAN", "program": "our DFT code", "energy_above_hull_meV_per_atom": 67, "magnetic_order": "none"}, "notes_on_the_results": {"notes": ["The remaining notes are on the crystal's structure and ground state.", "Another structure of this formula, one from Alexandria in space group C2/m, lies 13 meV per atom below the crystal."]}, "run_times": {"this_property": ["Our DFT code, r²SCAN single point with Bader charges (11 atoms, 432 k-points): 47 s on 4 vCPUs (Intel Xeon)."]}}